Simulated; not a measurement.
{"material": "amorphous As₂₈Ge₂₆Se₂₈Te₁₈", "nominal_atomic_percent": {"As": 28.0, "Ge": 26.0, "Se": 28.0, "Te": 18.0}, "how_its_cells_were_made": "A learned potential (a NEP) cooled 6 melts of about 100 atoms (starting temperature 1200 K) at 0.7 K/ps, under 0.3 GPa, and another, PET-MAD, annealed them. VASP, in r²SCAN+rVV10 without spin, then relaxed each glass's atoms and volume at 0 K. The melts were cooled under a load, which was chosen to bring six trial glasses near their measured densities. So fast a quench leaves more disorder than a real glass has, and the composition may really crystallise or unmix.", "cell": "Number 2 of 6. One cell's values scatter about the glass's.", "atoms_in_the_cell": {"As": 28, "Ge": 26, "Se": 28, "Te": 18}, "structure": {"method": "A learned potential's quench, last relaxed in r²SCAN+rVV10 by our DFT code.", "cubic_cell_side_angstrom": 14.361, "positions_angstrom": {"As": [[6.56, 12.64, 7.84], [4.48, 14.05, 7.96], [2.48, 9.22, 7.18], [7.19, 6.95, 7.39], [7.75, 6.24, 12.01], [5.32, 10.53, 8.48], [4.68, 0.11, 10.37], [0.0, 9.66, 7.58], [14.31, 5.88, 4.33], [10.55, 13.05, 1.45], [0.87, 4.58, 6.26], [3.66, 12.34, 11.03], [13.04, 6.58, 1.44], [9.5, 8.07, 12.21], [5.33, 4.18, 5.6], [2.3, 3.6, 10.47], [7.53, 12.43, 10.1], [0.57, 9.97, 9.97], [7.67, 4.84, 6.25], [5.73, 10.93, 10.92], [1.78, 13.73, 2.41], [9.83, 10.85, 2.33], [12.96, 8.69, 10.76], [3.24, 11.92, 8.6], [9.17, 0.56, 2.25], [13.54, 7.32, 7.37], [12.07, 4.78, 4.41], [1.76, 11.38, 1.5]], "Ge": [[0.9, 11.89, 5.06], [10.55, 10.15, 6.66], [11.14, 7.79, 7.02], [7.35, 6.34, 0.08], [5.29, 6.5, 9.09], [13.61, 7.78, 12.94], [1.17, 6.5, 0.98], [5.54, 9.48, 1.65], [6.89, 14.04, 1.91], [9.42, 13.33, 13.68], [8.02, 9.72, 1.03], [8.5, 11.76, 4.16], [6.48, 2.59, 4.06], [12.27, 12.87, 6.62], [13.79, 1.13, 4.58], [0.69, 13.81, 12.95], [9.35, 7.01, 8.55], [3.51, 1.83, 11.73], [11.55, 0.16, 11.82], [7.13, 0.44, 10.94], [7.03, 2.98, 11.8], [3.77, 7.38, 4.02], [9.05, 14.15, 4.54], [14.36, 1.43, 10.13], [7.95, 3.57, 8.36], [0.76, 3.94, 3.02]], "Se": [[7.23, 0.94, 5.59], [5.03, 2.93, 13.18], [13.11, 0.72, 13.52], [0.62, 13.51, 10.61], [5.85, 7.41, 11.27], [9.76, 1.24, 12.95], [1.62, 2.25, 8.57], [6.29, 12.3, 3.45], [8.28, 10.09, 5.84], [1.94, 2.89, 4.82], [5.21, 5.53, 3.55], [2.91, 7.0, 6.21], [0.31, 3.15, 11.76], [10.74, 12.26, 12.0], [13.9, 13.23, 3.27], [0.17, 13.4, 6.97], [2.62, 0.62, 13.63], [8.92, 7.55, 1.39], [2.08, 8.15, 2.49], [11.91, 11.16, 4.97], [9.19, 8.94, 9.98], [5.04, 9.39, 4.01], [0.41, 11.63, 13.89], [12.95, 8.85, 0.64], [8.22, 9.98, 13.01], [2.93, 13.22, 4.42], [1.58, 7.3, 13.14], [2.16, 4.36, 1.15]], "Te": [[5.6, 3.76, 9.51], [10.58, 6.99, 4.66], [4.11, 11.3, 0.36], [6.83, 13.01, 13.84], [8.18, 3.91, 0.51], [8.53, 1.05, 8.73], [13.18, 2.41, 2.25], [5.07, 1.52, 2.18], [12.29, 5.58, 13.5], [9.98, 4.71, 9.55], [8.55, 4.0, 3.21], [10.97, 11.87, 8.58], [2.69, 8.36, 9.66], [11.86, 1.27, 9.47], [12.75, 3.78, 6.78], [4.93, 7.15, 0.59], [13.44, 6.33, 9.78], [11.17, 0.75, 5.71]]}}, "density": {"method": "The volume that VASP's r²SCAN+rVV10 gave after the learned potential's quench.", "known_error": "It was about 4% under the measured density in 32 chalcogenide glasses and films.", "g_per_cm3": 4.76}, "thermal_conductivity": {"method": "Calculated by the harmonic theory of Allen and Feldman, in r²SCAN+rVV10 without spin, by our plane-wave PAW DFT code. That relaxed the cell's atoms again at its volume, to 0.003 eV/Å, and found its force constants by perturbation theory, at 300 eV and Γ. They were interpolated to 4×4×4 wavevectors, with the long-ranged forces of the Born charges. A mode's diffusivity sums its couplings to the others by the heat flux, and we gave that sum's delta function a Gaussian's standard deviation of 0.41 meV, which is four spacings of the lower half of the modes. The modes have Bose–Einstein statistics, and the structure is frozen at every temperature. Anharmonicity, the long free paths of sound waves, any electrons' heat and a film's interfaces are left out.", "known_error": "It usually reads low, and it failed its check on changes. For about 35 chalcogenide glasses and films at room temperature, it gave a median of about 0.75 of the measured value, and 0.6 to 1.15 for eight in ten. Most bulk selenides read about 0.7, as did Ge₂Sb₂Te₅, the best-measured film, while one laboratory's films and two Te-rich glasses mostly read high. It followed the changes among bulk Ge–Ga–Se glasses, but among like tellurides it did worse than assuming none. Other temperatures are unchecked, and many such glasses soften or crystallise below 600 K.", "at_300_k_w_per_m_k": 0.134, "along_x_y_and_z_at_300_k_w_per_m_k": [0.136, 0.129, 0.135], "by_temperature_w_per_m_k": {"100 K": 0.121, "150 K": 0.128, "200 K": 0.131, "250 K": 0.133, "300 K": 0.134, "400 K": 0.135, "500 K": 0.135, "600 K": 0.135}}, "dielectric_response": {"method": "Perturbation theory in r²SCAN+rVV10 by our DFT code, on one shifted k-point, with the ions' part from the harmonic modes at Γ. One soft mode can dominate that part in a cell.", "known_error": "These weren't checked against measurements, and defect levels in a quenched cell's gap can inflate them. In 99 chalcogenide cells the electronic constant was a median 6% above that of a method in VASP, and the static one 9%. In this cell, the program warned that the k-points may be too few for this response.", "electronic_dielectric_constant": 10.4, "static_dielectric_constant": 14.0, "mean_born_charges_e": {"As": 0.23, "Ge": 2.03, "Se": -1.5, "Te": -0.95}}, "run_times": ["r²SCAN+rVV10 relaxation, perturbation theory with a field and Allen–Feldman sums in our DFT code (100 atoms): 1,029 s on 16 vCPUs (AMD EPYC)."]}